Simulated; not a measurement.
{"material": "amorphous SiO₂/largely crystalline HfO₂ with an oxide layer of Nb, at 3.6×10¹⁴ cations/cm²", "family": "thinner and thicker dipole layers between amorphous silica and largely crystalline hafnia", "design": {"dopant": "Nb", "codopant": null, "share": 50, "cations": 4}, "added_cations_1e14_per_cm2": {"Nb": 3.63}, "method": "Learned potentials made this structure. NEP89 quenched the two films, and PET-MAD relaxed them, and then, with every mass set to 25 u, melted the middle of the stack at 5000 K, held it at 3200 K for 4.5 ps, cooled it to 1400 K in 9 ps and then to 100 K, and relaxed it. r²SCAN at 500 eV (PAW, Γ point, dipole correction) then relaxed it for up to 12 steps, towards 0.12 eV/Å. Atoms tagged 0 stayed where the potentials put them, and those tagged 2 moved as one body. The undoped stacks' and crystalline oxides' values were calculated beforehand in the DFT code, with the same PAW files. A threshold shift is the vacuum step of a blank, which is the same stack with a layer of HfO₂, less this stack's. The blank's layer has as many cations as this one. What HSE06 adds to the blank is taken from a blank with eight. No cell was tested for whether bonds still join the silica to the hafnia.", "check_against_measurements": "At this dose the method failed its check. With La, Al and Y, mean shifts from the blank were 0.165 V off, where predicting no shift gives 0.166, though the three came out in the measured order. From the stack with no layer, which wasn't the check's zero, they were 0.05 V off. The measured values were interpolated or scaled from other doses, and the other elements and quantities are unchecked at this one. No measured shift was compared for Nb.", "limits": "There is no silicon channel, gate metal or fixed charge, and the layer was put at the interface by hand. The potentials have no explicit long-range electrostatics. PET-MAD's energies favour large dipoles more than r²SCAN's do, so it probably exaggerates differences between layers. The slab's free faces can set its gap. The melt's height is fixed by an assumed volume for each oxide, which the added thickness mostly repeats.", "note": "This is one small glass. Its step scatters from glass to glass by 0.6 to 1.2 V, depending on the layer, so only the mean of many is a prediction. A state's shares are as the DFT code divides it among the atoms, and another division would give other shares.", "zero_of_the_shifts": "The blank only adds HfO₂ to HfO₂, which should shift nothing, yet its vacuum step lies 0.21 ± 0.05 V from that of the stack with no layer, for an unknown cause. So the zero of these shifts is unsure by about that much, and those from the blank were mostly more negative than the measured ones.", "threshold_shift_of_all_cells_V": {"mean": -0.245, "standard_error": 0.067, "cells": 128, "mean_from_the_stack_with_no_layer": -0.032}, "r2SCAN": {"vacuum_step_hafnia_less_silica_eV": 0.24, "slab_gap_eV": 2.371, "highest_filled_state_shares": {"Si": 0.0, "O": 0.95, "Hf": 0.05, "Nb": 0.0}, "lowest_empty_state_shares": {"Si": 0.01, "O": 0.32, "Hf": 0.02, "Nb": 0.65}, "threshold_shift_V": -0.739, "largest_force_left_eV_per_angstrom": 0.089, "dopants": {"Nb": {"effective_coordination_number": 4.59, "oxygen_bond_angstrom": 1.915, "share_of_its_oxygens_on_Si": 0.18, "share_of_its_oxygens_on_Hf": 0.76}}, "Si_O_Si_bridges": 42, "oxygens_on_one_Si": 12, "O_O_bonds": 0}, "structure_from_the_learned_potentials": {"cell_angstrom": [10.5, 10.5, 29.0], "elements": "Si O O Si Si Si Si O O Si Si O Si O O O O O O Si O O Si O O O O Si O Si O Si O O O O O O Si O O O Si O Si O Si Si O Si O Si Si O O Si O O O O O O O Si O Si O O O O O O O O O O Hf O O O O O O Hf Hf O Hf Hf Hf Hf O Hf O O Hf Hf Hf O O O O O O Hf Hf O O O O O O O Hf O O Hf O O O O O Hf O Hf O O O O O O O Hf O Hf O Hf Hf O O O Hf O Hf Hf O Nb O Nb O O O O O Nb O Nb O O", "tags": "11100111110010101000110110011010100010101011100001110010100110110111010111121121121111111211121121112122112111212211122121112212122112112111221111111111111111", "positions_angstrom": [[0.268, 10.161, 10.836], [4.303, 4.405, 10.7], [3.535, 8.448, 12.051], [3.596, 3.694, 6.552], [5.059, 10.08, 8.372], [7.8, 4.452, 12.11], [0.899, 3.654, 12.885], [9.844, 9.402, 11.909], [1.927, 2.021, 14.974], [3.779, 5.864, 11.158], [6.963, 6.134, 8.14], [6.933, 4.547, 8.43], [8.521, 8.905, 12.711], [4.485, 0.013, 5.162], [7.79, 8.152, 17.538], [4.47, 0.942, 7.676], [1.627, 9.303, 10.509], [0.477, 1.61, 7.819], [4.698, 9.013, 7.224], [1.615, 8.083, 7.011], [4.839, 1.543, 13.046], [10.373, 5.863, 9.282], [4.222, 6.594, 6.505], [6.676, 8.517, 15.281], [8.127, 3.72, 10.67], [10.227, 4.294, 7.161], [6.672, 10.283, 8.539], [3.184, 9.54, 10.948], [6.694, 1.797, 14.807], [5.058, 1.201, 6.159], [0.792, 1.202, 11.073], [3.952, 9.093, 5.76], [9.837, 10.339, 9.555], [4.401, 7.62, 5.224], [2.312, 8.982, 5.802], [0.42, 6.954, 6.939], [2.284, 2.813, 12.45], [8.428, 6.353, 7.437], [4.335, 3.235, 9.588], [5.656, 6.439, 7.247], [2.321, 5.994, 10.394], [4.059, 3.789, 8.1], [2.313, 1.737, 11.244], [3.197, 2.134, 9.977], [7.256, 3.262, 9.37], [4.502, 2.638, 5.708], [7.608, 0.792, 7.64], [0.862, 3.185, 7.636], [8.03, 2.126, 8.511], [6.574, 7.117, 10.964], [4.519, 7.798, 17.799], [1.031, 5.026, 10.067], [9.959, 5.845, 7.678], [2.048, 3.235, 6.536], [7.294, 8.396, 11.741], [10.395, 0.1, 8.073], [7.083, 7.105, 9.433], [1.39, 3.783, 9.063], [3.802, 5.15, 5.904], [4.254, 9.72, 9.748], [3.061, 0.414, 11.855], [8.996, 0.065, 7.211], [9.018, 4.874, 13.086], [5.774, 2.628, 13.746], [0.916, 9.347, 7.812], [0.318, 2.28, 15.247], [5.815, 2.596, 9.742], [4.959, 6.926, 10.764], [6.688, 1.162, 6.324], [0.518, 4.352, 11.458], [2.917, 7.122, 7.42], [7.032, 5.831, 11.792], [6.501, 8.338, 19.916], [3.818, 2.215, 19.811], [9.504, 5.394, 18.658], [6.77, 0.241, 23.838], [3.358, 5.082, 14.654], [9.931, 9.004, 16.473], [8.7, 6.017, 22.198], [7.996, 6.033, 15.573], [5.669, 0.584, 18.283], [9.964, 3.977, 21.457], [6.497, 5.76, 18.016], [7.989, 3.92, 18.349], [9.876, 6.12, 14.389], [0.766, 7.216, 13.301], [3.158, 1.091, 18.211], [2.706, 8.387, 18.51], [0.13, 2.37, 20.37], [5.298, 5.817, 22.708], [9.22, 7.553, 20.012], [5.616, 2.296, 20.875], [3.393, 10.044, 19.651], [3.611, 9.409, 22.666], [7.174, 9.846, 18.806], [10.368, 5.888, 20.844], [7.637, 7.595, 21.492], [4.476, 0.542, 15.698], [1.39, 6.652, 18.383], [6.73, 3.315, 16.865], [6.682, 4.819, 23.682], [9.26, 2.536, 18.89], [0.402, 7.518, 21.962], [5.53, 9.86, 22.648], [1.017, 4.712, 17.465], [6.278, 6.052, 20.979], [7.444, 2.684, 21.748], [3.544, 7.528, 20.285], [6.452, 3.46, 19.417], [4.071, 5.048, 19.074], [2.022, 2.48, 21.583], [1.27, 3.864, 19.303], [2.774, 0.552, 21.41], [6.096, 7.888, 22.818], [7.535, 0.208, 16.754], [9.939, 7.436, 17.957], [4.348, 2.495, 17.228], [6.416, 0.273, 21.031], [4.656, 4.104, 21.685], [5.143, 5.775, 15.805], [3.544, 6.549, 23.21], [2.909, 4.032, 20.625], [2.257, 9.668, 14.129], [0.321, 0.245, 17.691], [8.579, 9.275, 22.109], [9.923, 0.809, 21.553], [10.445, 3.618, 16.126], [8.935, 2.404, 23.787], [10.055, 0.967, 15.853], [1.871, 5.643, 21.176], [4.491, 1.295, 22.234], [3.266, 0.897, 14.139], [3.009, 7.066, 15.062], [8.212, 0.933, 22.669], [0.61, 8.894, 18.911], [10.227, 9.383, 20.819], [8.337, 4.06, 22.883], [1.501, 1.888, 17.476], [1.226, 0.814, 19.632], [9.059, 10.289, 19.107], [2.494, 7.676, 21.966], [1.489, 9.607, 21.714], [5.223, 6.77, 19.389], [4.892, 4.394, 17.373], [8.21, 10.155, 13.748], [2.422, 7.911, 13.56], [3.521, 5.934, 12.764], [5.908, 1.477, 16.512], [4.671, 3.57, 14.536], [2.226, 9.932, 17.277], [8.889, 7.835, 13.893], [0.031, 6.276, 16.298], [2.85, 4.654, 16.602], [6.623, 6.905, 16.299], [1.349, 4.764, 14.0], [8.326, 9.518, 15.536], [6.744, 3.484, 12.821], [10.397, 2.623, 13.65]]}, "structure_after_r2SCAN": {"cell_angstrom": [10.5, 10.5, 29.0], "elements": "Si O O Si Si Si Si O O Si Si O Si O O O O O O Si O O Si O O O O Si O Si O Si O O O O O O Si O O O Si O Si O Si Si O Si O Si Si O O Si O O O O O O O Si O Si O O O O O O O O O O Hf O O O O O O Hf Hf O Hf Hf Hf Hf O Hf O O Hf Hf Hf O O O O O O Hf Hf O O O O O O O Hf O O Hf O O O O O Hf O Hf O O O O O O O Hf O Hf O Hf Hf O O O Hf O Hf Hf O Nb O Nb O O O O O Nb O Nb O O", "tags": "11100111110010101000110110011010100010101011100001110010100110110111010111121121121111111211121121112122112111212211122121112212122112112111221111111111111111", "positions_angstrom": [[0.255, 10.127, 10.83], [4.278, 4.364, 10.707], [3.5, 8.373, 12.003], [3.596, 3.694, 6.552], [5.059, 10.08, 8.372], [7.788, 4.4, 12.119], [0.86, 3.587, 12.866], [9.839, 9.357, 11.901], [1.9, 1.912, 14.938], [3.766, 5.826, 11.17], [6.963, 6.134, 8.14], [6.933, 4.547, 8.43], [8.519, 8.84, 12.704], [4.485, 0.013, 5.162], [7.745, 8.027, 17.504], [4.47, 0.942, 7.676], [1.612, 9.28, 10.47], [0.477, 1.61, 7.819], [4.698, 9.013, 7.224], [1.615, 8.083, 7.011], [4.888, 1.416, 12.987], [10.371, 5.86, 9.282], [4.222, 6.594, 6.505], [6.646, 8.389, 15.258], [8.103, 3.679, 10.675], [10.227, 4.294, 7.161], [6.672, 10.283, 8.539], [3.166, 9.493, 10.93], [6.691, 1.711, 14.788], [5.058, 1.201, 6.159], [0.783, 1.165, 11.079], [3.952, 9.093, 5.76], [9.828, 10.324, 9.548], [4.401, 7.62, 5.224], [2.312, 8.982, 5.802], [0.42, 6.954, 6.939], [2.274, 2.777, 12.438], [8.428, 6.353, 7.437], [4.317, 3.208, 9.585], [5.656, 6.439, 7.247], [2.315, 5.98, 10.399], [4.059, 3.789, 8.1], [2.306, 1.694, 11.24], [3.187, 2.099, 9.969], [7.24, 3.253, 9.364], [4.502, 2.638, 5.708], [7.608, 0.792, 7.64], [0.862, 3.185, 7.636], [8.03, 2.126, 8.511], [6.576, 7.074, 10.972], [4.48, 7.662, 17.763], [1.025, 5.017, 10.07], [9.959, 5.845, 7.678], [2.048, 3.235, 6.536], [7.281, 8.36, 11.737], [10.395, 0.1, 8.073], [7.076, 7.089, 9.438], [1.39, 3.783, 9.063], [3.802, 5.15, 5.904], [4.249, 9.694, 9.737], [3.044, 0.364, 11.838], [8.996, 0.065, 7.211], [9.028, 4.778, 13.078], [5.766, 2.528, 13.719], [0.916, 9.347, 7.812], [0.289, 2.155, 15.206], [5.801, 2.58, 9.717], [4.967, 6.861, 10.776], [6.688, 1.162, 6.324], [0.514, 4.316, 11.444], [2.917, 7.122, 7.42], [7.058, 5.799, 11.799], [6.464, 8.195, 19.884], [3.767, 2.07, 19.789], [9.475, 5.252, 18.631], [6.724, 0.093, 23.811], [3.325, 4.97, 14.656], [9.89, 8.87, 16.454], [8.654, 5.869, 22.171], [7.979, 5.926, 15.55], [5.646, 0.464, 18.26], [9.918, 3.829, 21.429], [6.451, 5.647, 17.989], [7.953, 3.794, 18.32], [9.884, 6.031, 14.382], [0.78, 7.179, 13.321], [3.126, 0.955, 18.18], [2.667, 8.24, 18.472], [0.088, 2.224, 20.354], [5.252, 5.669, 22.68], [9.173, 7.398, 19.985], [5.566, 2.16, 20.857], [3.349, 9.905, 19.616], [3.565, 9.26, 22.639], [7.132, 9.714, 18.786], [10.321, 5.739, 20.83], [7.591, 7.447, 21.464], [4.473, 0.432, 15.663], [1.357, 6.507, 18.335], [6.687, 3.198, 16.842], [6.637, 4.67, 23.654], [9.211, 2.41, 18.865], [0.357, 7.37, 21.934], [5.484, 9.712, 22.62], [0.973, 4.562, 17.448], [6.217, 5.912, 20.947], [7.398, 2.536, 21.721], [3.492, 7.39, 20.248], [6.415, 3.336, 19.387], [4.034, 4.907, 19.067], [1.976, 2.332, 21.555], [1.226, 3.722, 19.282], [2.729, 0.404, 21.383], [6.05, 7.74, 22.791], [7.516, 0.102, 16.734], [9.894, 7.301, 17.941], [4.323, 2.366, 17.213], [6.37, 0.125, 21.003], [4.61, 3.956, 21.657], [5.122, 5.607, 15.764], [3.498, 6.4, 23.182], [2.862, 3.889, 20.602], [2.337, 9.593, 14.13], [0.287, 0.11, 17.664], [8.533, 9.126, 22.082], [9.877, 0.661, 21.526], [10.4, 3.483, 16.091], [8.889, 2.256, 23.76], [10.039, 0.832, 15.81], [1.825, 5.495, 21.148], [4.445, 1.146, 22.207], [3.292, 0.845, 14.104], [2.998, 6.954, 15.081], [8.166, 0.785, 22.641], [0.569, 8.741, 18.885], [10.187, 9.239, 20.798], [8.291, 3.912, 22.856], [1.469, 1.761, 17.458], [1.156, 0.659, 19.593], [9.018, 10.145, 19.068], [2.448, 7.528, 21.938], [1.443, 9.459, 21.687], [5.182, 6.642, 19.369], [4.848, 4.259, 17.372], [8.182, 10.064, 13.749], [2.45, 7.826, 13.573], [3.503, 5.878, 12.775], [5.899, 1.371, 16.491], [4.592, 3.404, 14.492], [2.185, 9.798, 17.257], [8.883, 7.74, 13.855], [-0.003, 6.139, 16.279], [2.812, 4.515, 16.579], [6.578, 6.773, 16.263], [1.293, 4.695, 13.99], [8.294, 9.403, 15.527], [6.708, 3.463, 12.839], [10.382, 2.52, 13.608]]}, "run_times": ["melt and quench of 2 cells with the learned potential PET-MAD, 64 runs (158 atoms): 1,985 to 5,702 s each on 4 vCPUs (AMD EPYC, Intel Xeon).", "r²SCAN relaxation, 128 runs (158 atoms): 85 to 743 s each on 16 vCPUs (AMD EPYC, Intel Xeon).", "HSE06 single point, 4 runs (158 atoms): 402 to 542 s each on 16 vCPUs (AMD EPYC)."]}